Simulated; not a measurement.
{"formula": "PbTiF5", "space_group": "C2/c", "property": "electric field gradients and quadrupole couplings", "method": {"name": "r²SCAN+U (U = 1.4 eV on Ti)", "program": "dft", "known_error": "In our tests on 74 crystals, none a known magnet or with a U, 83 quadrupole couplings lay typically 10% from the measured ones, but small ones can be far off, and in four salts with nearly degenerate d orbitals Fe's Mössbauer splittings were mostly 1.6 to 3 times too large."}, "notes": ["The gradients are for atoms at rest. Vzz is the tensor's principal value of largest size. A coupling is the size of eQVzz/h, for the isotope's tabulated quadrupole moment Q (Stone, IAEA, INDC(NDS)-0833, 2021). A site's number counts its element's sites in the structure's order.", "Spin–orbit coupling is left out, which can move the gradients at and beside Pb. In our tests it moved some heavy elements' by next to nothing, and Bi's in Bi₂Se₃ by over half.", "We haven't compared a gradient at Pb with measurement, so the known error doesn't cover it.", "The gradients are those of the magnetic state, whose order, uneven filling of the orbitals or slight distortion can give a site a gradient or an asymmetry that the structure's symmetry forbids. Where it makes a site's atoms differ, the largest is given. An NQR line leaves out the hyperfine field of that order, which would split it.", "The remaining notes are on the crystal's structure and ground state.", "In our tests on five chlorides and bromides, the gap in r²SCAN with a U was up to 1.5 eV too narrow. We have tested no fluoride, whose gap may be several eV too narrow.", "With spin–orbit coupling a gap in r²SCAN+U is usually too narrow, so it needn't be nearer the real one than the gap without.", "r²SCAN+U can choose the wrong magnetic order, or give one to a crystal that really has none.", "A U can give moments to a compound with one d electron that really has none, as it does the metal SrVO₃, and VO₂, whose ions really pair."], "caution": "The crystal's structure or ground state is in some doubt; see the notes after the results.", "structure": {"cell": {"a": 9.381, "b": 6.939, "c": 7.96, "beta": 113.61}, "sites": [["Pb", "4e", 0, 0.4625, 0.25], ["Ti", "4a", 0, 0, 0], ["F", "4e", 0, 0.0682, 0.25], ["F", "8f", -0.0105, 0.2881, 0.9558], ["F", "8f", 0.2204, -0.0129, 0.6022]], "relaxed_in": "r²SCAN+U (U = 1.4 eV on Ti)", "starting_structure": "a calculated one from the Alexandria database"}, "values": {"sites": {"Pb": {"Vzz_1e21_V_per_m2": 2.26, "asymmetry": 0.61}, "Ti": {"Vzz_1e21_V_per_m2": 3.3, "asymmetry": 0.62, "Vzz_axis": "towards a neighbouring F", "isotope": "49Ti", "quadrupole_coupling_size_MHz": 19.7, "highest_NQR_line_MHz": 4.05}, "F1": {"Vzz_1e21_V_per_m2": 7.11, "asymmetry": 0.19}, "F2": {"Vzz_1e21_V_per_m2": 5.43, "asymmetry": 0.61}, "F3": {"Vzz_1e21_V_per_m2": 5.93, "asymmetry": 0.04}}}, "ground_state": {"method": "r²SCAN+U", "program": "dft", "energy_above_hull_meV_per_atom": 9, "magnetic_order": "antiferromagnetic"}, "notes_on_the_results": {"notes": ["The remaining notes are on the crystal's structure and ground state.", "In rougher runs, whose k-points may differ, another magnetic order lies only 2.1 meV per Ti above the one that is given, and has a gap in r²SCAN+U that is about 0.4 eV narrower.", "The electrons with a U may settle in several states, and this is the lowest that a search found in this cell."]}, "run_times": {"this_property": ["r²SCAN+U single point with electric field gradients (14 atoms, 192 k-points, spin-polarised): 46 s on 16 vCPUs (Intel Xeon)."]}}